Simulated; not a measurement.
{"formula": "Na4Mg(SCN)6", "space_group": "P-31c", "property": "effective masses", "method": {"name": "r²SCAN without spin–orbit coupling or phonons, as the bare bands' conductivity masses, averaged over each edge's carriers at 300 K", "program": "The DFT code and BoltzTraP2 26.3.1"}, "notes": ["A carrier's mass is the harmonic mean over directions.", "The distance to the next band is the least at one k-point, among the states within 0.1 eV of the edge.", "Coordinates of k are in the reciprocal axes of the conventional cell.", "The remaining notes are on the crystal's structure and ground state.", "The gap in r²SCAN is typically 20 to 30% too narrow, by our tests."], "caution": "Some of these results are doubtful; see the notes after them.", "values": {"electron_mass_mₑ": 3.8, "electron_masses_by_direction_mₑ": {"in the ab plane": 3.4, "along c": 5.1}, "electron_density_of_states_mass_mₑ": 6.1, "effective_density_of_conduction_states_at_300_K_per_cm3": 3.8e+20, "conduction_bottom_at": "Γ", "distance_to_the_next_conduction_band_eV": 0.0, "hole_mass_mₑ": 11, "hole_masses_by_direction_mₑ": {"in the ab plane": 11, "along c": 11}, "hole_density_of_states_mass_mₑ": 14, "effective_density_of_valence_states_at_300_K_per_cm3": 1.3e+21, "valence_top_at": "near k = (0.66, −0.31, 0.44)", "distance_to_the_next_valence_band_eV": 0.0}, "structure": {"cell": {"a": 8.609, "c": 13.839}, "sites": [["Na", "2b", 0, 0, 0], ["Na", "2c", "1/3", "2/3", 0.25], ["Na", "4f", "1/3", "2/3", 0.5252], ["Mg", "2d", "2/3", "1/3", 0.25], ["C", "12i", 0.0036, 0.3438, 0.1356], ["N", "12i", 0.1309, 0.4695, 0.6565], ["S", "12i", 0.1608, 0.3529, 0.3918]], "relaxed_in": "r²SCAN", "starting_structure": "a measured one from the Crystallography Open Database"}, "ground_state": {"method": "r²SCAN", "program": "dft", "energy_above_hull_meV_per_atom": 93, "magnetic_order": "none"}, "notes_on_the_results": {"notes": ["The conduction band comes within 0.02 eV of its bottom at a point near k = (0.66, −0.31, 0.44) too.", "HSE06 puts a band edge in another valley, so the masses may differ from these."], "on_the_method": {"known_error": "We have no test on bands as narrow as its electrons' and holes', whose masses depend strongly on the functional, and whose real carriers often hop as small polarons."}}, "run_times": {"this_property": ["r²SCAN single point with band energies, 5 runs (46 atoms, 12 k-points): from 14 s (bands at 12 k-points) to 2.0 min (bands at 320 k-points) on 16 vCPUs (AMD EPYC), summing to 5.4 min.", "r²SCAN single point with band energies (46 atoms, 12 k-points, bands at 1 k-point): 18 s on 4 vCPUs (AMD EPYC).", "BoltzTraP2, band interpolation and Boltzmann transport (46 atoms, 28 bands, 149 irreducible k-points): 5 s on 4 vCPUs (AMD EPYC).", "Together these used 88 vCPU-minutes."]}}